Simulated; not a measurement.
{"formula": "Sn2P3O10", "space_group": "P2_1/m", "property": "plasma frequency and Fermi velocity", "method": {"name": "r²SCAN", "program": "The DFT code and BoltzTraP2 26.3.1", "known_error": "In our tests on 28 metals, its plasma frequencies missed the measured ones by 13% in the median and were mostly too high, most of all in the magnets Fe and FeSn, at 1.7 and 2.6 times the measured."}, "notes": ["BoltzTraP2 interpolated the bands from 16340 irreducible k-points. The sums over the Fermi surface are at 300 K, without spin–orbit coupling. The plasma frequency is Drude's, unscreened. All electrons are taken to have one mean free path λ, which isn't calculated. Correlations that make electrons heavier are left out."], "caution": "Some of these results are doubtful; see the notes after them.", "structure": {"cell": {"a": 5.062, "b": 9.355, "c": 9.284, "beta": 102.98}, "sites": [["Sn", "4f", 0.0477, 0.0401, 0.3451], ["P", "2e", 0.2522, 0.25, 0.8571], ["P", "2e", 0.4509, 0.25, 0.187], ["P", "2e", 0.5017, 0.25, 0.5941], ["O", "2e", 0.2176, 0.25, 0.491], ["O", "2e", 0.4498, 0.25, 0.0147], ["O", "2e", 0.4752, 0.25, 0.7629], ["O", "2e", 0.7552, 0.25, 0.2592], ["O", "4f", 0.0923, 0.1133, 0.8339], ["O", "4f", 0.3085, 0.1139, 0.217], ["O", "4f", 0.3545, 0.6139, 0.4267]], "relaxed_in": "r²SCAN", "starting_structure": "a calculated one from the Materials Project"}, "values": {"plasma_frequency_eV": 1.26, "rms_fermi_velocity_1e5_m_per_s": 2.69, "resistivity_times_mean_free_path_1e-16_ohm_m2": 86.7, "lowest_plasma_frequency_eV": 0.09, "highest_plasma_frequency_eV": 2.16, "resistivity_times_mean_free_path_along_best_axis_1e-16_ohm_m2": 29.7, "resistivity_times_mean_free_path_along_worst_axis_1e-16_ohm_m2": null}, "ground_state": {"method": "r²SCAN", "program": "dft", "energy_above_hull_meV_per_atom": 103, "magnetic_order": "none"}, "notes_on_the_results": {"notes": ["The plasma frequency is 2.16 eV along b, 0.30 at 18° from the normal to the ab plane and 0.09 at 18° from a, with a root mean square of 1.26. On their own k-mesh, these sums have 0.12 states per eV and atom at the Fermi level.", "The resistivity times λ is 29.7 × 10⁻¹⁶ Ω m² along b, 1200 at 17° from the normal to the ab plane and 15000 at 17° from a, with a harmonic mean of 86.7. A product of over 999 isn't given as a value, since it is only rough, and the k-mesh's noise can make it far too low.", "A plasma frequency under 0.2 eV may be mostly the k-mesh's noise.", "Its free electrons move almost only along one direction. Such a metal often opens a gap by a Peierls distortion, which needs a larger cell or less symmetry than the relaxation allows.", "The remaining notes are on the crystal's structure and ground state.", "Learned potentials relaxed some other structures of this formula and put them higher, and DFT didn't calculate them, so one may still be lower.", "The ground state's Fermi level lies about 0.6 eV above a gap of about 0.4 eV, with 2 electrons between them for every 30 atoms, and about 0.4 eV below a gap of about 2.6 eV, with 2 holes between them for every 30 atoms."]}, "run_times": {"this_property": ["r²SCAN single point with band energies, 29 runs (30 atoms, 126 k-points): from 11 s (bands at 58 k-points) to 3.9 min (bands at 1,485 k-points) on 16 vCPUs, summing to 55 min.", "BoltzTraP2, band interpolation and Boltzmann transport, 5 runs (30 atoms, 2 bands): from 2 s (58 irreducible k-points) to 66 s (2,896 irreducible k-points) on 4 vCPUs (AMD EPYC), summing to 82 s.", "BoltzTraP2, band interpolation and Boltzmann transport, 2 runs (30 atoms, 2 bands): 2.8 min (8,127 irreducible k-points) and 15 min (16,340 irreducible k-points) on 32 vCPUs (AMD EPYC).", "Together these used 24 vCPU-hours."]}}